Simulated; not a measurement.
{"material": "amorphous Ta₀.₉La₀.₁O₂.₄ on GaSb", "family": "amorphous insulators on silicon, germanium and other cubic channels", "design": {"channel": "GaSb", "host": "Ta", "guest": "La", "share": 0.1, "nitrogen": 0}, "what": "one periodic stack of amorphous Ta₀.₉La₀.₁O₂.₄ and GaSb(001), with two interfaces", "formula": "Ga48La4Ta38O113Sb40", "method": "A stack is periodic, with two abrupt interfaces on GaSb(001), and has no native oxide, interlayer, hydrogen or fixed charge. Both of the channel's faces end in Ga. The insulator has just enough extra anions to take the electrons of the faces' cut bonds. The insulator was melted and quenched between the faces by the learned potential PET-MAD, with every mass set to 25 u, under restraints that keep the channel whole, its back bonds free of anions, the anions apart and the film unpolarised. Then r²SCAN relaxed it for up to about eight steps at one k-point, with the channel's inner planes held, and lined up the two sides by the potentials at their atoms. The insulator's edges are medians over 6 cells of the glass alone, which PET-MAD quenched and r²SCAN relaxed. They are from PBE0 with 1/ε∞ of exact exchange, in one snapshot of PET-MAD's zero-point and 300 K vibrations. The channel's edges are HSE06's at r²SCAN's lattice, with the valence edge raised as spin–orbit coupling raises r²SCAN's. The code is our DFT code, but for the channel's lattice and spin–orbit shift and the glass's ε∞, which are VASP's.", "check_against_measurements": {"summary": "This method failed its check, against internal photoemission from one group on 12 channels and photoemission from seven groups on silicon. Between channels, a change in the insulator's conduction edge over the channel's valence edge was 0.68 eV off (root mean square), where 0.5 was allowed and predicting no change gives 0.70. A change of insulator was 0.69 eV off for electrons, against 0.64, and 0.87 for holes, against 0.92. Without silica, both were about twice as far off as predicting no change. Against internal photoemission, the conduction edges of insulators other than silica lay 0.5 eV too low on silicon, on average, and 0.5 eV too high on germanium. Barriers for holes were 0.7 eV too high on average, and Al₂O₃'s and HfO₂'s on silicon 0.9 to 2.3 eV too high. Nine of the alloy channels weren't compared, SiGe among them. The channel's gap, which the barrier for electrons subtracts, is unchecked, as are the density, the permittivity and the bonds.", "properties": {}}, "caveats": ["The potential feels no long-range field, and it sets where the ions near the interface end up, and so the interface's dipole. Melting eight pairs again in r²SCAN moved their mean barriers by up to 0.7 eV, and the standard errors leave that out.", "A stack has a gap if r²SCAN gives it over 0.3 eV at its one k-point. The others are averaged in, and the mean is unsound if they are the majority.", "By our own rule, a cell is partly crystallised if its cations' strongest Bragg peak is over half a perfect crystal's. Glassy ones have 0.15 to 0.4 of it, and some lie between.", "The hybrid's gaps of these glasses can miss those of real films by about 2 eV either way. Silica's is 9.9 eV against a measured 8.9 (Afanas'ev and Stesmans, 2000)."], "this_stack": {"electron_barrier_ev": 1.271, "hole_barrier_ev": 3.785, "r2scan_gap_at_one_k_point_ev": 1.084}, "mean_of_all_stacks": {"electron_barrier_ev": 1.323, "hole_barrier_ev": 3.733, "percent_with_a_gap": 100.0}, "partly_crystallised": false, "strongest_bragg_peak_of_the_cations": 0.198, "mean_atom_of_the_channel_faces": {"bonds_to_insulator_anions": 2.0, "bonds_to_insulator_cations": 0.062, "bonds_along_the_face": 0.0, "share_with_under_four_bonds": 0.062}, "largest_force_left_ev_angstrom": 0.243, "quench_ps": 13.8, "structure_from_learned_potential": {"lattice_angstrom": [[12.272, 0.0, 0.0], [0.0, 12.272, 0.0], [0.0, 0.0, 32.937]], "sites_fractional": [["Ga", 0.029, 0.0431, 0.4796], ["Ga", 0.2908, 0.3095, 0.463], ["Ga", 0.0152, 0.5168, 0.4613], ["Ga", 0.2963, 0.7568, 0.4753], ["Ga", 0.4397, 0.9872, 0.4741], ["Ga", 0.7536, 0.249, 0.4618], ["Ga", 0.5374, 0.5331, 0.4473], ["Ga", 0.7068, 0.7253, 0.4687], ["Sb", 0.1315, 0.3849, 0.4151], ["Sb", 0.357, 0.125, 0.4195], ["Sb", 0.1331, 0.8772, 0.4309], ["Sb", 0.3728, 0.6333, 0.4149], ["Sb", 0.633, 0.3696, 0.4131], ["Sb", 0.8802, 0.115, 0.4217], ["Sb", 0.6127, 0.8865, 0.4267], ["Sb", 0.8659, 0.6297, 0.4214], ["Ga", 0.0002, 0.2474, 0.374], ["Ga", 0.2409, 0.9925, 0.3743], ["Ga", 0.0021, 0.7569, 0.378], ["Ga", 0.2537, 0.5043, 0.3691], ["Ga", 0.494, 0.2423, 0.373], ["Ga", 0.7464, 0.9945, 0.3754], ["Ga", 0.507, 0.76, 0.3733], ["Ga", 0.756, 0.5043, 0.3712], ["Sb", 0.125, 0.125, 0.326], ["Sb", 0.375, 0.375, 0.326], ["Sb", 0.125, 0.625, 0.326], ["Sb", 0.375, 0.875, 0.326], ["Sb", 0.625, 0.125, 0.326], ["Sb", 0.875, 0.375, 0.326], ["Sb", 0.625, 0.625, 0.326], ["Sb", 0.875, 0.875, 0.326], ["Ga", 0.0, 0.0, 0.2794], ["Ga", 0.25, 0.25, 0.2794], ["Ga", 0.0, 0.5, 0.2794], ["Ga", 0.25, 0.75, 0.2794], ["Ga", 0.5, 0.0, 0.2794], ["Ga", 0.75, 0.25, 0.2794], ["Ga", 0.5, 0.5, 0.2794], ["Ga", 0.75, 0.75, 0.2794], ["Sb", 0.125, 0.375, 0.2329], ["Sb", 0.375, 0.125, 0.2329], ["Sb", 0.125, 0.875, 0.2329], ["Sb", 0.375, 0.625, 0.2329], ["Sb", 0.625, 0.375, 0.2329], ["Sb", 0.875, 0.125, 0.2329], ["Sb", 0.625, 0.875, 0.2329], ["Sb", 0.875, 0.625, 0.2329], ["Ga", 0.0, 0.25, 0.1863], ["Ga", 0.25, 0.0, 0.1863], ["Ga", 0.0, 0.75, 0.1863], ["Ga", 0.25, 0.5, 0.1863], ["Ga", 0.5, 0.25, 0.1863], ["Ga", 0.75, 0.0, 0.1863], ["Ga", 0.5, 0.75, 0.1863], ["Ga", 0.75, 0.5, 0.1863], ["Sb", 0.125, 0.125, 0.1397], ["Sb", 0.375, 0.375, 0.1397], ["Sb", 0.125, 0.625, 0.1397], ["Sb", 0.375, 0.875, 0.1397], ["Sb", 0.625, 0.125, 0.1397], ["Sb", 0.875, 0.375, 0.1397], ["Sb", 0.625, 0.625, 0.1397], ["Sb", 0.875, 0.875, 0.1397], ["Ga", 0.9916, 0.0044, 0.0934], ["Ga", 0.2508, 0.2545, 0.0929], ["Ga", 0.0037, 0.4959, 0.095], ["Ga", 0.2493, 0.7578, 0.0921], ["Ga", 0.5019, 0.9918, 0.0922], ["Ga", 0.7508, 0.2522, 0.0935], ["Ga", 0.4965, 0.4999, 0.0925], ["Ga", 0.744, 0.7601, 0.093], ["Sb", 0.1288, 0.3822, 0.0456], ["Sb", 0.3793, 0.126, 0.0494], ["Sb", 0.1204, 0.8882, 0.0478], ["Sb", 0.3816, 0.635, 0.046], ["Sb", 0.6251, 0.3723, 0.0477], ["Sb", 0.8696, 0.1297, 0.0444], ["Sb", 0.6172, 0.8679, 0.0405], ["Sb", 0.8831, 0.6334, 0.0552], ["Ga", 0.0236, 0.2345, 0.002], ["Ga", 0.222, 0.0443, 0.0054], ["Ga", 0.021, 0.7303, 0.0071], ["Ga", 0.2269, 0.5424, 0.0031], ["Ga", 0.5266, 0.2196, 0.0024], ["Ga", 0.7204, 0.0215, 0.9985], ["Ga", 0.5459, 0.6833, 0.9925], ["Ga", 0.7632, 0.5058, 0.0125], ["Ta", 0.9363, 0.604, 0.7299], ["O", 0.1547, 0.5582, 0.5692], ["La", 0.2895, 0.2308, 0.7616], ["O", 0.5428, 0.7099, 0.9354], ["O", 0.2941, 0.6426, 0.5134], ["O", 0.2915, 0.3892, 0.589], ["O", 0.4411, 0.299, 0.4777], ["O", 0.7707, 0.2649, 0.7287], ["O", 0.4933, 0.9456, 0.9274], ["O", 0.3754, 0.8683, 0.494], ["O", 0.8099, 0.3474, 0.6211], ["Ta", 0.2451, 0.9094, 0.9148], ["Ta", 0.5922, 0.522, 0.7884], ["O", 0.6291, 0.1045, 0.7507], ["La", 0.7166, 0.5699, 0.6512], ["Ta", 0.0197, 0.1656, 0.8041], ["O", 0.1988, 0.7308, 0.8553], ["O", 0.0058, 0.3503, 0.5795], ["O", 0.0115, 0.5009, 0.9345], ["O", 0.9841, 0.2651, 0.9464], ["Ta", 0.4677, 0.4053, 0.6053], ["O", 0.3727, 0.3794, 0.8883], ["O", 0.6915, 0.6156, 0.9804], ["La", 0.0952, 0.6588, 0.9122], ["O", 0.9573, 0.7658, 0.9572], ["Ta", 0.9629, 0.413, 0.6293], ["O", 0.168, 0.6183, 0.7853], ["O", 0.5997, 0.2051, 0.6844], ["O", 0.4892, 0.9075, 0.7949], ["O", 0.2734, 0.4091, 0.5052], ["O", 0.8216, 0.5032, 0.7134], ["O", 0.1578, 0.0445, 0.6967], ["O", 0.6889, 0.9992, 0.8118], ["O", 0.3498, 0.7187, 0.7791], ["O", 0.3513, 0.9007, 0.8717], ["Ta", 0.5922, 0.8564, 0.6851], ["O", 0.5905, 0.8379, 0.8674], ["Ta", 0.5617, 0.0714, 0.9108], ["O", 0.891, 0.3724, 0.8767], ["Ta", 0.9049, 0.3596, 0.731], ["O", 0.0184, 0.4757, 0.7326], ["O", 0.2666, 0.3383, 0.7007], ["O", 0.6478, 0.1847, 0.4939], ["Ta", 0.3764, 0.4637, 0.7202], ["O", 0.7612, 0.7613, 0.5193], ["Ta", 0.0681, 0.6618, 0.5421], ["Ta", 0.7863, 0.1995, 0.6115], ["Ta", 0.9061, 0.4019, 0.9366], ["O", 0.9081, 0.5493, 0.6331], ["Ta", 0.4524, 0.7977, 0.8965], ["O", 0.5487, 0.2326, 0.8011], ["O", 0.2871, 0.4957, 0.9539], ["O", 0.616, 0.6127, 0.4804], ["O", 0.434, 0.3053, 0.9711], ["O", 0.9946, 0.0444, 0.9336], ["O", 0.9287, 0.5924, 0.5482], ["O", 0.6343, 0.1535, 0.603], ["O", 0.1409, 0.2842, 0.814], ["O", 0.4324, 0.2578, 0.6285], ["Ta", 0.8778, 0.844, 0.6623], ["O", 0.4936, 0.4617, 0.8228], ["Ta", 0.2918, 0.5144, 0.5441], ["La", 0.8107, 0.0728, 0.726], ["O", 0.866, 0.4076, 0.9921], ["Ta", 0.8211, 0.6487, 0.8364], ["O", 0.7328, 0.5211, 0.8204], ["Ta", 0.5163, 0.2198, 0.5162], ["O", 0.6574, 0.3945, 0.7657], ["O", 0.6659, 0.3268, 0.8517], ["O", 0.1677, 0.2931, 0.8979], ["O", 0.7538, 0.9193, 0.68], ["O", 0.2784, 0.9584, 0.9662], ["Ta", 0.4986, 0.7856, 0.7648], ["O", 0.4514, 0.8182, 0.7102], ["O", 0.3143, 0.4361, 0.7689], ["O", 0.5813, 0.6769, 0.7934], ["Ta", 0.2236, 0.0749, 0.6464], ["O", 0.1851, 0.9856, 0.6035], ["Ta", 0.5078, 0.3209, 0.8558], ["O", 0.897, 0.6419, 0.7818], ["O", 0.4514, 0.0835, 0.5198], ["O", 0.131, 0.6462, 0.9852], ["O", 0.1172, 0.4455, 0.6441], ["O", 0.9421, 0.6408, 0.867], ["Ta", 0.5252, 0.1386, 0.644], ["Ta", 0.9614, 0.2932, 0.5272], ["O", 0.8694, 0.7154, 0.6928], ["O", 0.3217, 0.7726, 0.9293], ["O", 0.615, 0.7351, 0.6563], ["O", 0.5546, 0.9863, 0.6562], ["O", 0.5075, 0.0658, 0.8548], ["O", 0.2287, 0.5065, 0.8522], ["Ta", 0.9303, 0.9051, 0.9322], ["O", 0.8138, 0.9453, 0.9648], ["Ta", 0.7188, 0.907, 0.8537], ["Ta", 0.238, 0.3509, 0.8534], ["O", 0.3587, 0.2722, 0.8296], ["O", 0.864, 0.2084, 0.8173], ["Ta", 0.2866, 0.6417, 0.8291], ["O", 0.9624, 0.0278, 0.7788], ["Ta", 0.8173, 0.6943, 0.5648], ["O", 0.0323, 0.1437, 0.8611], ["O", 0.0304, 0.9858, 0.5324], ["O", 0.4068, 0.0893, 0.7684], ["Ta", 0.0676, 0.9001, 0.5755], ["Ta", 0.0832, 0.9763, 0.7421], ["O", 0.5226, 0.2265, 0.9008], ["Ta", 0.6458, 0.5654, 0.9245], ["O", 0.1685, 0.8538, 0.7502], ["O", 0.8756, 0.18, 0.5677], ["O", 0.3744, 0.4561, 0.6549], ["O", 0.4153, 0.6777, 0.8597], ["O", 0.4332, 0.5242, 0.5678], ["O", 0.7573, 0.4635, 0.9291], ["O", 0.5476, 0.4579, 0.9001], ["O", 0.5877, 0.4415, 0.6336], ["O", 0.0784, 0.6413, 0.4871], ["O", 0.9877, 0.2378, 0.7523], ["Ta", 0.4205, 0.4311, 0.9418], ["Ta", 0.8086, 0.3466, 0.8312], ["O", 0.7165, 0.5984, 0.5825], ["O", 0.0187, 0.4171, 0.5025], ["Ta", 0.6052, 0.2623, 0.7428], ["O", 0.9551, 0.3273, 0.6773], ["O", 0.9646, 0.9313, 0.7082], ["O", 0.162, 0.789, 0.5575], ["O", 0.7163, 0.6455, 0.8842], ["O", 0.5094, 0.5377, 0.7377], ["O", 0.9656, 0.7834, 0.5606], ["O", 0.1392, 0.1513, 0.9783], ["O", 0.2951, 0.6016, 0.7105], ["O", 0.7794, 0.7899, 0.8226], ["O", 0.8839, 0.4067, 0.7873], ["O", 0.8145, 0.7765, 0.6163], ["O", 0.3694, 0.0729, 0.654], ["O", 0.698, 0.0271, 0.8957], ["O", 0.1874, 0.2163, 0.6336], ["O", 0.9899, 0.9031, 0.6267], ["Ta", 0.2052, 0.6943, 0.7408], ["Ta", 0.094, 0.1539, 0.9151], ["O", 0.5145, 0.5268, 0.9697], ["O", 0.0726, 0.6806, 0.7136], ["O", 0.4698, 0.3228, 0.7281], ["O", 0.0418, 0.1863, 0.4997], ["O", 0.8619, 0.8917, 0.883], ["O", 0.1486, 0.0901, 0.7769], ["O", 0.6376, 0.8307, 0.7397], ["O", 0.0984, 0.8627, 0.9132], ["Ta", 0.2418, 0.3648, 0.6437], ["O", 0.5241, 0.3163, 0.5602], ["Ta", 0.5316, 0.0643, 0.7981], ["O", 0.8271, 0.3145, 0.503], ["O", 0.2099, 0.0653, 0.9021], ["O", 0.6097, 0.1159, 0.9703], ["O", 0.8346, 0.1236, 0.6554]]}, "structure_after_r2scan": {"lattice_angstrom": [[12.272, 0.0, 0.0], [0.0, 12.272, 0.0], [0.0, 0.0, 32.937]], "sites_fractional": [["Ga", 0.0135, 0.0305, 0.4743], ["Ga", 0.2963, 0.3046, 0.4606], ["Ga", 0.0153, 0.5049, 0.459], ["Ga", 0.2906, 0.7592, 0.4759], ["Ga", 0.4441, 0.9825, 0.4735], ["Ga", 0.7517, 0.2468, 0.4589], ["Ga", 0.5369, 0.5326, 0.4483], ["Ga", 0.7127, 0.7227, 0.4673], ["Sb", 0.1362, 0.3803, 0.413], ["Sb", 0.3584, 0.1195, 0.4197], ["Sb", 0.1306, 0.875, 0.4306], ["Sb", 0.3716, 0.6326, 0.4169], ["Sb", 0.6292, 0.3699, 0.4128], ["Sb", 0.8757, 0.1132, 0.4184], ["Sb", 0.6146, 0.8842, 0.4273], ["Sb", 0.8663, 0.623, 0.4211], ["Ga", 0.0003, 0.2465, 0.373], ["Ga", 0.239, 0.991, 0.3739], ["Ga", 0.0007, 0.7528, 0.3777], ["Ga", 0.2558, 0.5064, 0.3689], ["Ga", 0.4922, 0.2406, 0.3729], ["Ga", 0.7424, 0.9913, 0.3738], ["Ga", 0.5057, 0.7581, 0.3739], ["Ga", 0.7538, 0.5023, 0.3705], ["Sb", 0.125, 0.125, 0.326], ["Sb", 0.375, 0.375, 0.326], ["Sb", 0.125, 0.625, 0.326], ["Sb", 0.375, 0.875, 0.326], ["Sb", 0.625, 0.125, 0.326], ["Sb", 0.875, 0.375, 0.326], ["Sb", 0.625, 0.625, 0.326], ["Sb", 0.875, 0.875, 0.326], ["Ga", 0.0, 0.0, 0.2794], ["Ga", 0.25, 0.25, 0.2794], ["Ga", 0.0, 0.5, 0.2794], ["Ga", 0.25, 0.75, 0.2794], ["Ga", 0.5, 0.0, 0.2794], ["Ga", 0.75, 0.25, 0.2794], ["Ga", 0.5, 0.5, 0.2794], ["Ga", 0.75, 0.75, 0.2794], ["Sb", 0.125, 0.375, 0.2329], ["Sb", 0.375, 0.125, 0.2329], ["Sb", 0.125, 0.875, 0.2329], ["Sb", 0.375, 0.625, 0.2329], ["Sb", 0.625, 0.375, 0.2329], ["Sb", 0.875, 0.125, 0.2329], ["Sb", 0.625, 0.875, 0.2329], ["Sb", 0.875, 0.625, 0.2329], ["Ga", 0.0, 0.25, 0.1863], ["Ga", 0.25, 0.0, 0.1863], ["Ga", 0.0, 0.75, 0.1863], ["Ga", 0.25, 0.5, 0.1863], ["Ga", 0.5, 0.25, 0.1863], ["Ga", 0.75, 0.0, 0.1863], ["Ga", 0.5, 0.75, 0.1863], ["Ga", 0.75, 0.5, 0.1863], ["Sb", 0.125, 0.125, 0.1397], ["Sb", 0.375, 0.375, 0.1397], ["Sb", 0.125, 0.625, 0.1397], ["Sb", 0.375, 0.875, 0.1397], ["Sb", 0.625, 0.125, 0.1397], ["Sb", 0.875, 0.375, 0.1397], ["Sb", 0.625, 0.625, 0.1397], ["Sb", 0.875, 0.875, 0.1397], ["Ga", 0.992, 0.0033, 0.0929], ["Ga", 0.2506, 0.2555, 0.0924], ["Ga", 0.0048, 0.4944, 0.0942], ["Ga", 0.2497, 0.7578, 0.0914], ["Ga", 0.5015, 0.9905, 0.092], ["Ga", 0.7512, 0.2519, 0.0936], ["Ga", 0.4945, 0.5001, 0.0925], ["Ga", 0.7444, 0.7596, 0.0928], ["Sb", 0.1284, 0.3804, 0.0425], ["Sb", 0.3775, 0.1245, 0.0487], ["Sb", 0.1195, 0.8872, 0.0456], ["Sb", 0.3765, 0.6292, 0.0437], ["Sb", 0.6234, 0.3716, 0.0479], ["Sb", 0.8706, 0.1304, 0.0436], ["Sb", 0.6128, 0.862, 0.0399], ["Sb", 0.8819, 0.6302, 0.0539], ["Ga", 0.0224, 0.2323, 0.999], ["Ga", 0.2205, 0.0459, 0.0035], ["Ga", 0.0214, 0.7258, 0.0059], ["Ga", 0.2261, 0.5362, 0.9975], ["Ga", 0.523, 0.2223, 0.0025], ["Ga", 0.7216, 0.017, 0.0014], ["Ga", 0.5386, 0.6725, 0.9909], ["Ga", 0.7591, 0.5034, 0.0116], ["Ta", 0.926, 0.5948, 0.7268], ["O", 0.1535, 0.5479, 0.5666], ["La", 0.2883, 0.2063, 0.7555], ["O", 0.542, 0.7112, 0.9348], ["O", 0.2836, 0.6432, 0.5155], ["O", 0.2909, 0.3812, 0.586], ["O", 0.4465, 0.292, 0.477], ["O", 0.7632, 0.256, 0.7216], ["O", 0.4952, 0.954, 0.9227], ["O", 0.3789, 0.8645, 0.4935], ["O", 0.8059, 0.3356, 0.6158], ["Ta", 0.2434, 0.9053, 0.9151], ["Ta", 0.5798, 0.4991, 0.7884], ["O", 0.6299, 0.091, 0.7447], ["La", 0.7181, 0.5674, 0.6444], ["Ta", 0.0171, 0.1536, 0.7998], ["O", 0.1971, 0.7214, 0.8604], ["O", 0.0061, 0.3324, 0.5762], ["O", 0.0002, 0.4931, 0.9311], ["O", 0.9785, 0.26, 0.9435], ["Ta", 0.4647, 0.4, 0.6048], ["O", 0.3725, 0.3484, 0.8837], ["O", 0.6851, 0.6096, 0.9792], ["La", 0.0714, 0.6562, 0.9103], ["O", 0.9488, 0.7609, 0.9569], ["Ta", 0.9585, 0.4003, 0.6238], ["O", 0.1622, 0.6179, 0.7886], ["O", 0.5933, 0.1877, 0.6778], ["O", 0.4928, 0.8965, 0.7973], ["O", 0.2831, 0.4097, 0.5019], ["O", 0.8195, 0.4926, 0.7054], ["O", 0.1579, 0.0294, 0.6897], ["O", 0.6878, 0.9939, 0.8094], ["O", 0.3446, 0.7118, 0.7797], ["O", 0.3478, 0.8985, 0.8711], ["Ta", 0.5818, 0.8448, 0.6845], ["O", 0.5946, 0.8388, 0.8675], ["Ta", 0.5729, 0.0782, 0.913], ["O", 0.8817, 0.3573, 0.874], ["Ta", 0.9006, 0.3496, 0.7267], ["O", 0.009, 0.4654, 0.7327], ["O", 0.2569, 0.3178, 0.6963], ["O", 0.6531, 0.1832, 0.4943], ["Ta", 0.3634, 0.4468, 0.7187], ["O", 0.7745, 0.7541, 0.5177], ["Ta", 0.0821, 0.6529, 0.5346], ["Ta", 0.7787, 0.1881, 0.6057], ["Ta", 0.8953, 0.3936, 0.9336], ["O", 0.9083, 0.5394, 0.6224], ["Ta", 0.4535, 0.7997, 0.8957], ["O", 0.5404, 0.2218, 0.7891], ["O", 0.2855, 0.4896, 0.9476], ["O", 0.6175, 0.6153, 0.4796], ["O", 0.4287, 0.3059, 0.9712], ["O", 0.9874, 0.0425, 0.9302], ["O", 0.9372, 0.5844, 0.5337], ["O", 0.6255, 0.1384, 0.5967], ["O", 0.1348, 0.2702, 0.8084], ["O", 0.4269, 0.2496, 0.6272], ["Ta", 0.8671, 0.8343, 0.6565], ["O", 0.4884, 0.4215, 0.8206], ["Ta", 0.2936, 0.5092, 0.543], ["La", 0.8125, 0.0665, 0.7199], ["O", 0.8537, 0.4019, 0.9884], ["Ta", 0.8017, 0.637, 0.8331], ["O", 0.7195, 0.4989, 0.8205], ["Ta", 0.5209, 0.2154, 0.5161], ["O", 0.6456, 0.3907, 0.7564], ["O", 0.6569, 0.2944, 0.8457], ["O", 0.1598, 0.2863, 0.8903], ["O", 0.7443, 0.9066, 0.6766], ["O", 0.2818, 0.9621, 0.9646], ["Ta", 0.498, 0.7738, 0.7664], ["O", 0.4455, 0.8044, 0.7121], ["O", 0.3007, 0.4042, 0.7664], ["O", 0.5763, 0.6576, 0.7927], ["Ta", 0.2127, 0.0601, 0.6371], ["O", 0.1632, 0.9766, 0.5939], ["Ta", 0.4981, 0.2736, 0.8508], ["O", 0.8714, 0.6276, 0.777], ["O", 0.4552, 0.0803, 0.519], ["O", 0.1273, 0.6408, 0.981], ["O", 0.1123, 0.4317, 0.6403], ["O", 0.9256, 0.6275, 0.8615], ["Ta", 0.5163, 0.1233, 0.6371], ["Ta", 0.9651, 0.2803, 0.5226], ["O", 0.8682, 0.7049, 0.6877], ["O", 0.3313, 0.777, 0.9314], ["O", 0.6036, 0.7242, 0.6553], ["O", 0.5414, 0.9739, 0.6558], ["O", 0.5149, 0.1029, 0.8494], ["O", 0.242, 0.4946, 0.8479], ["Ta", 0.9254, 0.9025, 0.9326], ["O", 0.81, 0.944, 0.9648], ["Ta", 0.7221, 0.9027, 0.852], ["Ta", 0.2389, 0.3373, 0.8465], ["O", 0.3481, 0.2398, 0.8246], ["O", 0.8632, 0.1941, 0.814], ["Ta", 0.2847, 0.6384, 0.8307], ["O", 0.9602, 0.016, 0.7727], ["Ta", 0.8283, 0.6729, 0.5599], ["O", 0.032, 0.1289, 0.8563], ["O", 0.9846, 0.964, 0.5256], ["O", 0.4126, 0.065, 0.7609], ["Ta", 0.0462, 0.892, 0.5678], ["Ta", 0.0801, 0.9652, 0.7354], ["O", 0.5297, 0.2301, 0.906], ["Ta", 0.6372, 0.5627, 0.9224], ["O", 0.165, 0.8453, 0.7469], ["O", 0.8677, 0.1691, 0.5624], ["O", 0.3648, 0.4454, 0.6539], ["O", 0.4156, 0.6808, 0.8588], ["O", 0.4316, 0.523, 0.5694], ["O", 0.7485, 0.4594, 0.9243], ["O", 0.5355, 0.4693, 0.8965], ["O", 0.5822, 0.4384, 0.6343], ["O", 0.0881, 0.6295, 0.4792], ["O", 0.9765, 0.2233, 0.7468], ["Ta", 0.4183, 0.4222, 0.9365], ["Ta", 0.7996, 0.3288, 0.8287], ["O", 0.7249, 0.5754, 0.5747], ["O", 0.0319, 0.4003, 0.4992], ["Ta", 0.6005, 0.2527, 0.7344], ["O", 0.9512, 0.3185, 0.673], ["O", 0.9606, 0.9203, 0.7015], ["O", 0.1486, 0.7996, 0.54], ["O", 0.7035, 0.6441, 0.8803], ["O", 0.4849, 0.5248, 0.7407], ["O", 0.9794, 0.748, 0.569], ["O", 0.1369, 0.1496, 0.974], ["O", 0.2804, 0.584, 0.7118], ["O", 0.7749, 0.7841, 0.8201], ["O", 0.8647, 0.3892, 0.7827], ["O", 0.8049, 0.7554, 0.6128], ["O", 0.3595, 0.0559, 0.6387], ["O", 0.7018, 0.0298, 0.892], ["O", 0.1804, 0.2033, 0.6269], ["O", 0.966, 0.9049, 0.6194], ["Ta", 0.1997, 0.6848, 0.742], ["Ta", 0.0892, 0.1496, 0.9116], ["O", 0.5074, 0.5213, 0.9668], ["O", 0.0653, 0.67, 0.716], ["O", 0.4645, 0.3131, 0.7194], ["O", 0.0424, 0.1666, 0.498], ["O", 0.8607, 0.8826, 0.8829], ["O", 0.1444, 0.0794, 0.7701], ["O", 0.6325, 0.8191, 0.7391], ["O", 0.0959, 0.8588, 0.916], ["Ta", 0.2362, 0.35, 0.6397], ["O", 0.5236, 0.3151, 0.5602], ["Ta", 0.5372, 0.0544, 0.7919], ["O", 0.8341, 0.3118, 0.4982], ["O", 0.2042, 0.0592, 0.9005], ["O", 0.6136, 0.1142, 0.9704], ["O", 0.8303, 0.1124, 0.649]]}, "definitions": "The barrier for holes is the channel's valence edge less the insulator's, and that for electrons is the insulator's conduction edge less the channel's. By our own rule, the glass's valence edge passes over one filled level for every 20 anions, which in oxides usually puts it 0.2 to 0.7 eV under the highest, and with nitrogen can put it further. Its conduction edge passes over up to as many empty levels that are spread over fewer than ten atoms.", "run_times": ["r²SCAN and HSE06 on the channel's crystal in our DFT code (8 atoms): 64 s on 16 vCPUs (AMD EPYC).", "melt, quench and vibrations of the glass with PET-MAD, 6 runs (102 atoms): 1,970 to 2,643 s each on 4 vCPUs (AMD EPYC).", "r²SCAN relaxation of the glass in our DFT code, 6 runs (102 atoms): 142 to 890 s each on 16 vCPUs (AMD EPYC, Intel Xeon).", "levels of the glass in our DFT code, once with HSE06 and twice with dielectric-dependent PBE0, 6 runs (102 atoms): 246 to 553 s each on 16 vCPUs (AMD EPYC).", "melt and quench of the insulator on the channel with PET-MAD, 10 runs (243 atoms): 782 to 2,846 s each on 16 vCPUs (AMD EPYC, Intel Xeon).", "r²SCAN relaxation of the stack in our DFT code, 10 runs (243 atoms): 350 to 1,229 s each on 16 vCPUs (AMD EPYC, Intel Xeon)."]}